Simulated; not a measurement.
{"molecule": "GeCl3I", "what": "The cross section and rate for the ionisation of trichloroiodogermane by electrons, with its polarisability, in the gas", "formula": "Cl3GeI", "about": "Each species is calculated as one molecule in vacuum, in its lowest form found. Molecules are chosen to fill series, and some have never been made.", "series": ["The ions of MCl3I, in the gas", "The ions of GeIX3, in the gas", "The ions of GeCl3X, in the gas", "The ions of GeClₙI, in the gas", "The ions of GeCl₄₋ₙIₙ, in the gas"], "method": {"structure": "The lowest form found of the neutral, a singlet, from starts that the learned potential OrbMol-v2 proposed. It was relaxed in ωB97X-D3(BJ), in PySCF.", "cross_section": "The binary-encounter-Bethe (BEB) model of Kim and Rudd (Phys. Rev. A 50, 3954), a formula with no fitted constant, on the binding and kinetic energies of Hartree–Fock orbitals from PySCF 2.15.1. Those are in def2-TZVP. The level with the largest share (92%) of the orbital that ωB97X-D3(BJ)'s ion lacks is moved to ωB97M-V's vertical ionisation energy, as is any that lies above that, and the others keep Hartree–Fock's energies, which are often too deep. The rates depend strongly on those levels, so they're rougher than the peak. It's the total over all the ions that a collision gives, but leaves out excitation followed by autoionisation. Orbitals of like energies are listed together. Atoms beyond Ne have that basis uncontracted, and SBKJC core potentials, after Huo and Kim (Chem. Phys. Lett. 319, 576). Ionisation from those cores is left out.", "on_G₀W₀'s_levels": "The same sum, on ωB97X-D3(BJ)'s orbitals in that basis, with their binding energies from PySCF's G₀W₀ (density-fitted, by analytic continuation), and with no level moved. Each estimates a band of the photoelectron spectrum, without spin–orbit coupling, though beyond about 20 eV a real band often breaks up into satellites. Levels that DFT puts deeper than 40 eV only keep DFT's energies, and are marked so. A level's make-up is Löwdin's, in the free atoms' orbitals.", "dipole_and_polarisability": "ωB97M-V without its VV10 term, in PySCF, with all electrons in x2c-TZVPPall and diffuse functions. The polarisability is the electronic part alone, from the dipole in small static fields."}, "checks_against_measurements": ["On 13 measured peak cross sections of main-group molecules (etchants, CO2 and halides of Si, Ga, Ge and Sn), BEB on Hartree–Fock's levels is off by a mean of 1.54 Å² (20.6%), and it misses the limits that were set beforehand (20% in values, 50% in their differences, and 85% of those with the right sign). Its mean signed error is -9.8%, and its largest is 3.71 Å². Its differences between related molecules are 38% off, and 10 of the 11 that are clearly not zero have the right sign. On those 13, BEB on G₀W₀'s levels is off by 22.7%, and misses the limits too. On 7 more (alcohols, oxides of nitrogen and C2H2), which are too few to judge, the two are off by 12.5% and 20.6%, or 16.1% and 19.5% with a rough value for SiMe4.", "The rates, and the cross sections away from the peak, aren't checked.", "On 240 measured photoelectron bands up to 20 eV, of 50 small closed-shell molecules with no metal (matched in order), G₀W₀ is off by a mean of 0.24 eV (1.6%) and at most 1.0 eV, which passes the limit of 3% that was set beforehand. On 58 measured first bands of closed shells, many with heavy atoms, G₀W₀ is off by a mean of 0.15 eV (1.3%) and at most 0.5 eV, which passes the limit of 3% that was set beforehand. Radicals' aren't checked.", "On 16 measured polarisabilities (of hydrides, halides, three metallocenes and OsO4), ωB97M-V is off by a mean of 0.31 Å³ (3.6%), which passes the limit of 6% that was set beforehand, as do its trends. It had no case like this one, so this counts as unchecked."], "vertical_ionisation_energy_eV": {"ωB97M-V": 10.25, "PBE0-D3(BJ)": 10.17, "r²SCAN-D4": 10.03, "B2GP-PLYP-D3(BJ)": 10.26, "CCSD(T)": 10.31}, "Hartree–Fock_orbitals_[binding_eV,kinetic_eV,electrons]": [[11.1, 14.2, 4, "moved to the ionisation energy"], [12.4, 19.9, 2], [12.9, 24.7, 2], [13.2, 24.0, 4], [13.7, 22.4, 4], [15.0, 17.6, 2], [15.6, 20.5, 4], [19.6, 16.3, 2], [25.5, 10.1, 2], [30.1, 14.7, 4], [31.3, 12.2, 2]], "BEB_cross_section_Å²": {"12 eV": 0.663, "15 eV": 2.62, "20 eV": 6.86, "30 eV": 12.2, "50 eV": 16.1, "70 eV": 16.5, "100 eV": 15.6, "200 eV": 11.8, "500 eV": 6.64, "1000 eV": 3.96}, "its_peak": {"eV": 65, "Å²": 16.5}, "BEB_rate_coefficient_for_Maxwellian_electrons_m³_per_s": {"kT = 2 eV": {"value": 4.1e-16, "with_the_methods'_highest_and_lowest_ionisation_energies": [4e-16, 4.5e-16]}, "kT = 3 eV": {"value": 3.6e-15, "with_the_methods'_highest_and_lowest_ionisation_energies": [3.5e-15, 3.8e-15]}, "kT = 5 eV": {"value": 2.4e-14, "with_the_methods'_highest_and_lowest_ionisation_energies": [2.4e-14, 2.5e-14]}, "kT = 10 eV": {"value": 1.2e-13, "with_the_methods'_highest_and_lowest_ionisation_energies": [1.2e-13, 1.3e-13]}}, "on_G₀W₀'s_levels": {"G₀W₀_levels_[binding_eV,kinetic_eV,electrons,make-up]": [[10.6, 14.9, 4, "89% I 5p"], [11.9, 20.8, 2, "60% Cl 3p, 35% I 5p"], [12.1, 25.0, 2, "100% Cl 3p"], [12.3, 23.8, 4, "95% Cl 3p"], [12.8, 22.4, 4, "97% Cl 3p"], [14.1, 16.9, 2, "49% Cl 3p, 22% I 5p"], [14.6, 20.5, 4, "74% Cl 3p"], [18.1, 16.2, 2, "40% Cl 3p, 27% Ge 4s"], [22.3, 10.5, 2, "78% I 5s"], [25.5, 14.9, 4, "86% Cl 3s"], [26.6, 11.9, 2, "72% Cl 3s, 20% Ge 4s"]], "BEB_cross_section_Å²": {"12 eV": 0.468, "15 eV": 3.03, "20 eV": 7.71, "30 eV": 13.6, "50 eV": 17.7, "70 eV": 18.0, "100 eV": 16.9, "200 eV": 12.7, "500 eV": 7.12, "1000 eV": 4.23}, "its_peak": {"eV": 64, "Å²": 18.1}, "BEB_rate_coefficient_for_Maxwellian_electrons_m³_per_s": {"kT = 2 eV": 4.2e-16, "kT = 3 eV": 3.8e-15, "kT = 5 eV": 2.6e-14, "kT = 10 eV": 1.4e-13}, "agreement": "Its first level, at 10.64 eV, is 1% above ωB97M-V's vertical ionisation energy without its spin–orbit shift. Its peak is 9% above that on Hartree–Fock's levels, and its rate at kT = 3 eV is 8% above theirs."}, "in_ωB97M-V": {"dipole_moment_D": 1.03, "mean_polarisability_Å³": 15.7}, "atoms_in_ωB97X-D3(BJ)_Å": "Ge 0.000 0.000 0.000; Cl -0.308 -1.519 -1.441; Cl -1.883 0.815 0.519; Cl 0.843 -0.882 1.729; I 1.481 1.738 -0.879", "run_times": ["ωB97X-D3(BJ) relaxations of a neutral species, with its vibrations, and its single points in four functionals and with spin–orbit coupling, and its ions at that structure, its Hartree–Fock orbitals and its dipole in small fields, in PySCF (5 atoms): 325 s on 8 vCPUs (AMD EPYC).", "ωB97X-D3(BJ) single points of a neutral and its cation, with the neutral's Hartree–Fock orbitals and G0W0 levels, in PySCF (5 atoms): 136 s on 4 vCPUs (Intel Xeon)."]}